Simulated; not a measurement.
{"material": "amorphous Ta₀.₉Ca₀.₁O₂.₃₅ on GaN", "family": "amorphous insulators on GaN and silicon carbide", "design": {"channel": "GaN", "host": "Ta", "guest": "Ca", "share": 0.1, "nitrogen": 0}, "what": "one cell of amorphous Ta₀.₉Ca₀.₁O₂.₃₅", "formula": "Ca3Ta26O68", "method": "Quenched from the melt with the learned potential PET-MAD, which also gave the vibrations, and relaxed with its cell in r²SCAN (our DFT code). The gap with vibrations is from one snapshot, so its difference from the gap at rest is noisy. A gap is at Γ. It passes over one filled level for every 20 anions, and up to as many empty ones that are spread over fewer than ten atoms. The optical permittivity is from r²SCAN in VASP.", "check_against_measurements": {"summary": "Barriers for holes were compared with 18 photoemission values from three groups, mostly of simple oxides on GaN. A change of insulator within one group's values was 0.63 eV off, against 1.03 eV for predicting no change, but among the metal oxides alone it was hardly better than predicting no change. Barriers for electrons failed the same check (1.6 eV off, no better than no change), and oxynitrides, the interface's own dipole and the other properties are unchecked.", "properties": {"barrier for holes": {"bar": "missed, with an error in a change of 0.63 eV, where 0.5 was allowed and predicting no change gives 1.03", "least_change_taken_as_resolved": "0.65 eV"}}, "failed": {"barrier for electrons": "an error in a change of 1.63 eV, against a bar of 0.50 and 1.60 for predicting no change"}}, "known_limit": "Against 12 measured cases on GaN and SiC, ten of this method's conduction edges were within about 0.8 eV, as often high as low. MgO's was about 3 eV too low, and that of an oxide of Al and Ti 1.5 eV too high. So a change in the barrier for electrons between insulators was no better than predicting none.", "caveats": ["By our own rule, a cell is partly crystallised if its cations' strongest Bragg peak is over half a perfect crystal's. Glassy ones have 0.15 to 0.4 of it, and some lie between.", "The hybrid's gaps of these glasses can miss those of real films by about 2 eV either way. Silica's is 9.9 eV against a measured 8.9 (Afanas'ev and Stesmans, 2000), and MgO's barriers on GaN are 2.3 eV for holes and 0.1 for electrons, against a measured 1.2 and 2.8 (Supardan and colleagues, 2019)."], "quench_ps": 14.7, "partly_crystallised": false, "density_g_cm3": 6.497, "optical_permittivity_zz": 3.662, "gap_ev": {"r2scan": 3.888, "hse06": 4.954, "dielectric_dependent_pbe0": 5.935, "dielectric_dependent_pbe0_with_vibrations": 5.717}, "cations": {"Ca": {"anions_around": 6.333, "median_bond_angstrom": 2.408}, "Ta": {"anions_around": 5.846, "median_bond_angstrom": 1.975}}, "largest_force_left_ev_angstrom": 0.025, "structure_from_learned_potential": {"lattice_angstrom": [[11.443, 0.0, 0.0], [0.0, 11.443, 0.0], [0.0, 0.0, 11.443]], "sites_fractional": [["O", 0.3889, 0.7301, 0.72], ["O", 0.3262, 0.7148, 0.3147], ["O", 0.5096, 0.3898, 0.5376], ["O", 0.214, 0.1994, 0.265], ["Ta", 0.8848, 0.3785, 0.5276], ["O", 0.9695, 0.661, 0.927], ["O", 0.3799, 0.1573, 0.8294], ["Ta", 0.9627, 0.1186, 0.5739], ["Ta", 0.94, 0.8264, 0.2602], ["O", 0.9383, 0.22, 0.9673], ["O", 0.8995, 0.0589, 0.7576], ["Ta", 0.2181, 0.8398, 0.3744], ["O", 0.9224, 0.6503, 0.2729], ["O", 0.0287, 0.4876, 0.569], ["O", 0.0508, 0.7626, 0.633], ["Ca", 0.9531, 0.6107, 0.7215], ["O", 0.3807, 0.9346, 0.3217], ["O", 0.8327, 0.2716, 0.7939], ["Ta", 0.0649, 0.1149, 0.2679], ["O", 0.7631, 0.132, 0.0602], ["O", 0.2753, 0.1613, 0.6204], ["O", 0.4608, 0.379, 0.9263], ["Ta", 0.3979, 0.082, 0.9966], ["O", 0.3027, 0.223, 0.0212], ["Ta", 0.1231, 0.5971, 0.9499], ["Ta", 0.24, 0.7318, 0.6765], ["O", 0.0115, 0.455, 0.8519], ["O", 0.9984, 0.2821, 0.6451], ["Ta", 0.9939, 0.5137, 0.242], ["O", 0.2532, 0.6051, 0.556], ["O", 0.5403, 0.1878, 0.0136], ["O", 0.2298, 0.4617, 0.9434], ["O", 0.0359, 0.1564, 0.4363], ["Ca", 0.5043, 0.7973, 0.5765], ["Ta", 0.6041, 0.3112, 0.8913], ["Ta", 0.0102, 0.8978, 0.713], ["O", 0.2422, 0.0148, 0.9205], ["O", 0.3463, 0.9356, 0.0803], ["Ta", 0.3985, 0.8093, 0.2006], ["O", 0.6313, 0.0825, 0.3173], ["O", 0.6036, 0.6253, 0.5848], ["Ta", 0.6483, 0.8103, 0.1459], ["Ta", 0.9966, 0.3019, 0.8185], ["Ta", 0.2502, 0.0562, 0.7475], ["Ta", 0.8887, 0.814, 0.9468], ["O", 0.7198, 0.3569, 0.9907], ["O", 0.957, 0.9861, 0.2923], ["O", 0.0849, 0.5449, 0.1081], ["O", 0.2616, 0.3579, 0.4901], ["O", 0.1954, 0.738, 0.9897], ["O", 0.6539, 0.1513, 0.8276], ["O", 0.0927, 0.0595, 0.6791], ["O", 0.7244, 0.3983, 0.4714], ["O", 0.9416, 0.4087, 0.3761], ["O", 0.7779, 0.8278, 0.2591], ["Ta", 0.1694, 0.4897, 0.4874], ["Ta", 0.8321, 0.2859, 0.1125], ["O", 0.4979, 0.9889, 0.8989], ["O", 0.3433, 0.3634, 0.7251], ["Ta", 0.3827, 0.2838, 0.5892], ["O", 0.8263, 0.2106, 0.5321], ["O", 0.5493, 0.7988, 0.2829], ["O", 0.1556, 0.2402, 0.8303], ["O", 0.1615, 0.6274, 0.7834], ["O", 0.6151, 0.939, 0.6631], ["O", 0.6203, 0.4076, 0.756], ["O", 0.8826, 0.4391, 0.1421], ["O", 0.1397, 0.5238, 0.3324], ["O", 0.9566, 0.2229, 0.2079], ["O", 0.0611, 0.7939, 0.3786], ["O", 0.109, 0.0364, 0.1231], ["O", 0.276, 0.8247, 0.5258], ["O", 0.5022, 0.7485, 0.082], ["O", 0.0388, 0.9027, 0.9045], ["O", 0.986, 0.8314, 0.1021], ["O", 0.807, 0.9582, 0.9349], ["Ta", 0.6213, 0.1246, 0.1659], ["Ta", 0.8141, 0.1196, 0.8835], ["O", 0.3839, 0.9772, 0.6871], ["O", 0.9343, 0.9568, 0.567], ["O", 0.1898, 0.0088, 0.3635], ["Ta", 0.3013, 0.3259, 0.8917], ["O", 0.7599, 0.7471, 0.0343], ["Ta", 0.3385, 0.1023, 0.3144], ["Ta", 0.166, 0.9057, 0.0369], ["O", 0.8804, 0.8042, 0.7777], ["Ca", 0.6309, 0.2155, 0.4581], ["O", 0.7024, 0.2726, 0.214], ["O", 0.4156, 0.1854, 0.4254], ["O", 0.6209, 0.9629, 0.1086], ["O", 0.1896, 0.886, 0.7409], ["Ta", 0.6402, 0.4747, 0.6028], ["O", 0.4396, 0.115, 0.1809], ["O", 0.8165, 0.4864, 0.6391], ["O", 0.2057, 0.8364, 0.1923], ["Ta", 0.5293, 0.0444, 0.7411], ["O", 0.5178, 0.1792, 0.6341]]}, "structure_after_r2scan": {"lattice_angstrom": [[11.474, 0.023, -0.087], [0.023, 11.602, 0.093], [-0.087, 0.093, 11.354]], "sites_fractional": [["O", 0.3854, 0.7274, 0.7276], ["O", 0.3315, 0.7142, 0.3159], ["O", 0.509, 0.3844, 0.5331], ["O", 0.2145, 0.193, 0.2591], ["Ta", 0.8836, 0.3807, 0.529], ["O", 0.9729, 0.665, 0.9287], ["O", 0.376, 0.1545, 0.8268], ["Ta", 0.9626, 0.1214, 0.5748], ["Ta", 0.9416, 0.8247, 0.2604], ["O", 0.937, 0.225, 0.9686], ["O", 0.8973, 0.0621, 0.7563], ["Ta", 0.2209, 0.8378, 0.373], ["O", 0.9249, 0.6503, 0.265], ["O", 0.0247, 0.4898, 0.5739], ["O", 0.0478, 0.7657, 0.6345], ["Ca", 0.9484, 0.6144, 0.722], ["O", 0.3806, 0.9322, 0.3236], ["O", 0.8297, 0.2721, 0.791], ["Ta", 0.0651, 0.1106, 0.268], ["O", 0.7621, 0.1356, 0.0593], ["O", 0.275, 0.1585, 0.6159], ["O", 0.4604, 0.3764, 0.9233], ["Ta", 0.3957, 0.0813, 0.9963], ["O", 0.3034, 0.222, 0.0177], ["Ta", 0.1253, 0.5997, 0.9513], ["Ta", 0.2383, 0.7309, 0.6777], ["O", 0.0048, 0.4588, 0.8522], ["O", 0.9964, 0.2838, 0.6444], ["Ta", 0.9946, 0.5139, 0.2403], ["O", 0.248, 0.6029, 0.561], ["O", 0.5386, 0.1873, 0.0135], ["O", 0.2321, 0.4635, 0.9407], ["O", 0.0379, 0.153, 0.4356], ["Ca", 0.5041, 0.7962, 0.5883], ["Ta", 0.6027, 0.3088, 0.8914], ["Ta", 0.0108, 0.8996, 0.713], ["O", 0.2417, 0.0143, 0.9179], ["O", 0.3458, 0.935, 0.0808], ["Ta", 0.4023, 0.8098, 0.2033], ["O", 0.6285, 0.0818, 0.319], ["O", 0.597, 0.6207, 0.5847], ["Ta", 0.6512, 0.8124, 0.1474], ["Ta", 0.9931, 0.3083, 0.8198], ["Ta", 0.2552, 0.0515, 0.7422], ["Ta", 0.8896, 0.8162, 0.9475], ["O", 0.7174, 0.3585, 0.9905], ["O", 0.9588, 0.9833, 0.2888], ["O", 0.0869, 0.5379, 0.1073], ["O", 0.2582, 0.3593, 0.4888], ["O", 0.1971, 0.7371, 0.993], ["O", 0.6536, 0.1503, 0.8293], ["O", 0.0921, 0.0612, 0.6849], ["O", 0.723, 0.3991, 0.4689], ["O", 0.9449, 0.4091, 0.3785], ["O", 0.7799, 0.8249, 0.264], ["Ta", 0.1649, 0.4898, 0.4918], ["Ta", 0.8309, 0.2864, 0.1137], ["O", 0.4967, 0.9907, 0.9009], ["O", 0.3416, 0.3587, 0.7211], ["Ta", 0.3808, 0.2823, 0.5846], ["O", 0.8278, 0.2133, 0.5283], ["O", 0.5532, 0.8058, 0.2853], ["O", 0.1508, 0.2532, 0.8324], ["O", 0.158, 0.628, 0.784], ["O", 0.6179, 0.9389, 0.6701], ["O", 0.6181, 0.4013, 0.7519], ["O", 0.881, 0.4368, 0.144], ["O", 0.1368, 0.5324, 0.3368], ["O", 0.9563, 0.2188, 0.208], ["O", 0.0637, 0.7931, 0.3789], ["O", 0.1091, 0.0332, 0.121], ["O", 0.2796, 0.8191, 0.5262], ["O", 0.5055, 0.7501, 0.0848], ["O", 0.0428, 0.9004, 0.9014], ["O", 0.9897, 0.8317, 0.1024], ["O", 0.8211, 0.9648, 0.9431], ["Ta", 0.622, 0.1229, 0.1653], ["Ta", 0.8162, 0.1233, 0.8832], ["O", 0.3884, 0.9743, 0.6841], ["O", 0.9347, 0.9621, 0.5665], ["O", 0.1916, 0.0054, 0.3634], ["Ta", 0.2991, 0.3286, 0.8891], ["O", 0.7603, 0.7524, 0.0325], ["Ta", 0.3387, 0.0987, 0.3131], ["Ta", 0.1662, 0.906, 0.0361], ["O", 0.8783, 0.8104, 0.7779], ["Ca", 0.6311, 0.2184, 0.4545], ["O", 0.7025, 0.269, 0.2147], ["O", 0.4133, 0.1845, 0.4229], ["O", 0.6275, 0.9639, 0.1088], ["O", 0.1917, 0.886, 0.736], ["Ta", 0.6379, 0.4721, 0.5999], ["O", 0.4405, 0.1098, 0.1793], ["O", 0.8128, 0.4867, 0.6388], ["O", 0.2079, 0.8354, 0.1935], ["Ta", 0.5321, 0.0448, 0.7419], ["O", 0.5158, 0.1768, 0.633]]}, "run_times": ["r²SCAN and HSE06 on the channel's crystal in our DFT code (4 atoms): 11 s on 16 vCPUs (Intel Xeon).", "melt, quench and vibrations of the glass with PET-MAD, 6 runs (97 atoms): 1,862 to 2,019 s each on 4 vCPUs (AMD EPYC).", "r²SCAN relaxation of the glass in our DFT code, 6 runs (97 atoms): 222 to 972 s each on 16 vCPUs (Intel Xeon).", "levels of the glass in our DFT code, once with HSE06 and twice with dielectric-dependent PBE0, 6 runs (97 atoms): 283 to 725 s each on 16 vCPUs (Intel Xeon).", "melt and quench of the insulator on the channel with PET-MAD, 10 runs (281 atoms): 801 to 2,322 s each on 16 vCPUs (AMD EPYC, Intel Xeon).", "r²SCAN relaxation of the stack in our DFT code, 10 runs (371 atoms): 545 to 1,282 s each on 16 vCPUs (Intel Xeon)."]}